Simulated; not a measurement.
{"formula": "K3TiS3", "space_group": "C2/m", "property": "refractive index and optical absorption", "method": {"name": "r²SCAN+rVV10 by independent particles, moved to HSE06's gap, without excitons, local fields, phonons or spin–orbit coupling", "program": "dft", "known_error": "In our tests on 54 crystals with direct gaps over 1.2 eV, it missed the refractive index measured below the gap by 3% on average, while Abbe numbers were about a quarter too high, and absorption near the edge was often only half the measured."}, "notes": ["The onsets share the error of HSE06's gap. In our tests on 150 semiconductors to which it gave 1 to 4 eV, HSE06 missed the measured gap by 0.3 eV on average, and was up to about 1 eV too narrow in ionic ones.", "Coordinates of k are in the reciprocal axes of the conventional cell."], "caution": "Some of these results are doubtful; see the notes after them.", "values": {"refractive_index_at_long_wavelengths": 2.02, "electronic_permittivity": 4.09, "refractive_index_at_589_nm": 2.14, "refractive_index_at_589_nm_by_polarisation": {"along b": 2.0, "at 32° from c": 2.07, "at 46° from a": 2.33}, "birefringence_at_long_wavelengths": 0.206, "birefringence_at_589_nm": 0.329, "abbe_number": null, "onset_of_direct_absorption_at_1_per_μm_eV": 1.77, "onset_above_band_gap_eV": 0.14, "onset_of_direct_absorption_at_10_per_μm_eV": 3.31, "direct_absorption_at_589_nm_per_μm": 4.5, "efficiency_of_an_ideal_solar_cell_0.5_μm_thick_by_direct_absorption_percent": 22.5}, "structure": {"cell": {"a": 8.377, "b": 12.703, "c": 7.643, "beta": 103.81}, "sites": [["K", "4g", 0, 0.1724, 0], ["K", "4h", 0, 0.2695, 0.5], ["K", "4i", 0.39, 0, 0.1372], ["Ti", "4i", 0.1557, 0, 0.6386], ["S", "4i", 0.1133, 0, 0.3226], ["S", "8j", 0.2102, 0.3526, 0.2265]], "relaxed_in": "r²SCAN+rVV10", "starting_structure": "a calculated one from the Alexandria database"}, "ground_state": {"method": "r²SCAN+rVV10", "program": "dft", "energy_above_hull_meV_per_atom": 6, "magnetic_order": "none"}, "notes_on_the_results": {"notes": ["Every transition is moved up by 0.88 eV, which makes the least direct gap 1.69 eV, as in HSE06. The band gap in HSE06 is 1.63 eV, and without phonons nothing is absorbed between the two.", "The transition across r²SCAN+rVV10's least direct gap, at the zone-boundary point k = (0, 1, 0), is forbidden or nearly so: its Kane energy 2|p|²/m is under 0.01 eV. The first transition at that point whose mean Kane energy is 1 eV or more lies 2.54 eV higher.", "Some polarisation reaches 1 per μm at 1.76 eV, and at 1.95 eV all of them do, a spread of 0.19 eV. The first polarisation lies along b and the last nearly perpendicular to the ab plane, 90° apart.", "Up to 9 eV, the mean ε₂, smoothed by 0.1 eV, has 5 peaks, of which the lowest in energy and the most prominent are 0.68 at 2.1 eV, 4.8 at 3.4 eV, 4.9 at 5.4 eV and 4.2 at 6.5 eV.", "Light of 589 nm lies above the direct gap, so the index there is the real part of a complex one, which we haven't tested and which can change fast with the wavelength. The mean index doesn't rise from 656 nm to 486, where it is 2.20 and 2.19, so it has no Abbe number.", "Sunlight (AM1.5G) offers 24.6 mA/cm² above the band gap of 1.63 eV, of which a film 500 nm thick on a mirror, with no reflection at its front, absorbs 18.5 by direct transitions. With only the radiative loss of a perfect absorber with that gap, a film's efficiency would be 22.5%. That is as uncertain as the absorption near the edge.", "The shift exceeds the gap that it corrects, so the strength of the absorption near the edge is uncertain.", "The remaining notes are on the crystal's structure and ground state.", "At its size, the gap in r²SCAN+rVV10 is typically 20 to 40% too narrow, by our tests, and can be under half the real one."]}, "run_times": {"this_property": ["HSE06 single point with band energies (14 atoms, 45 k-points, bands at 7 k-points): 57 s on 16 vCPUs (Intel Xeon).", "r²SCAN+rVV10 single point with independent-particle optics (14 atoms, 84 k-points, 138 bands, k·p interpolation between the k-points): 39 s on 16 vCPUs (Intel Xeon).", "r²SCAN+rVV10 single point with independent-particle optics (14 atoms, 84 k-points, 1 k-point for the optics, 32 empty bands): 14 s on 16 vCPUs (Intel Xeon).", "Together these used 29 vCPU-minutes."]}}